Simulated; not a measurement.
{"material": "amorphous Hf₀.₉Sm₀.₁O₁.₉₅ on 4H-SiC", "family": "amorphous insulators on GaN and silicon carbide", "design": {"channel": "4H-SiC", "host": "Hf", "guest": "Sm", "share": 0.1, "nitrogen": 0}, "what": "one periodic stack of amorphous Hf₀.₉Sm₀.₁O₁.₉₅ and 4H-SiC(0001), with two interfaces", "formula": "Hf32Sm4C120H24O82Si120", "method": "Quenched from the melt with the learned potential PET-MAD, and partly relaxed in r²SCAN (our DFT code) with the channel's inner planes held. The barriers use this stack's line-up, HSE06 edges for the channel, and dielectric-dependent PBE0 edges for the vibrating glass. The channel is two mirrored halves, whose backs are capped with hydrogen and face each other across a gap.", "check_against_measurements": {"summary": "Barriers for holes were compared with 18 photoemission values from three groups, mostly of simple oxides on GaN. A change of insulator within one group's values was 0.63 eV off, against 1.03 eV for predicting no change, but among the metal oxides alone it was hardly better than predicting no change. Barriers for electrons failed the same check (1.6 eV off, no better than no change), and oxynitrides, the interface's own dipole and the other properties are unchecked.", "properties": {"barrier for holes": {"bar": "missed, with an error in a change of 0.63 eV, where 0.5 was allowed and predicting no change gives 1.03", "least_change_taken_as_resolved": "0.65 eV"}}, "failed": {"barrier for electrons": "an error in a change of 1.63 eV, against a bar of 0.50 and 1.60 for predicting no change"}}, "known_limit": "Against 12 measured cases on GaN and SiC, ten of this method's conduction edges were within about 0.8 eV, as often high as low. MgO's was about 3 eV too low, and that of an oxide of Al and Ti 1.5 eV too high. So a change in the barrier for electrons between insulators was no better than predicting none. Where our DFT code holds a lanthanide's 4f shell in the core, it uses pslibrary's PAW files with an added f projector. That projector was set by agreement with VASP, so a repeat in VASP isn't wholly independent.", "caveats": ["The learned potential treated Sm as Y. DFT has Sm with its 4f shell in the core, so the edges leave out any 4f levels.", "By our own rule, a cell is partly crystallised if its cations' strongest Bragg peak is over half a perfect crystal's. Glassy ones have 0.15 to 0.4 of it, and some lie between.", "The hybrid's gaps of these glasses can miss those of real films by about 2 eV either way. Silica's is 9.9 eV against a measured 8.9 (Afanas'ev and Stesmans, 2000), and MgO's barriers on GaN are 2.3 eV for holes and 0.1 for electrons, against a measured 1.2 and 2.8 (Supardan and colleagues, 2019)."], "against_photoemission": "This very pair wasn't compared. In the check's HfO₂ on 4H-SiC, the insulator's conduction edge over the channel's valence edge is 0.23 eV above one group's measured value, and the barrier for holes is 0.57 eV above one group's measured value. This design may miss by another amount.", "quench_ps": 13.8, "partly_crystallised": false, "strongest_bragg_peak_of_the_cations": 0.222, "barriers_ev": {"electrons": 0.931, "holes": 2.17}, "r2scan_gap_at_one_k_point_ev": 2.699, "largest_force_left_ev_angstrom": 0.082, "structure_from_learned_potential": {"lattice_angstrom": [[9.228, 5.328, 0.0], [-9.228, 5.328, 0.0], [0.0, 0.0, 46.089]], "sites_fractional": [["Si", 0.9939, 0.5004, 0.5959], ["Si", 0.1634, 0.8332, 0.5958], ["Si", 0.9997, 0.0043, 0.5969], ["Si", 0.1672, 0.335, 0.5948], ["Si", 0.3306, 0.6644, 0.5931], ["Si", 0.3314, 0.1679, 0.5957], ["Si", 0.4983, 0.5018, 0.5944], ["Si", 0.6672, 0.8361, 0.5943], ["Si", 0.495, 0.994, 0.5955], ["Si", 0.6647, 0.332, 0.5948], ["Si", 0.8301, 0.6674, 0.5951], ["Si", 0.8302, 0.1669, 0.5926], ["C", 0.1621, 0.6666, 0.5817], ["C", 0.3301, 0.9997, 0.5821], ["C", 0.1651, 0.1667, 0.5815], ["C", 0.3324, 0.4993, 0.5802], ["C", 0.4992, 0.832, 0.5805], ["C", 0.498, 0.3338, 0.5818], ["C", 0.6653, 0.6677, 0.5811], ["C", 0.8343, 0.0015, 0.5809], ["C", 0.6614, 0.1637, 0.5808], ["C", 0.8302, 0.5011, 0.581], ["C", 0.9981, 0.8356, 0.5825], ["C", 0.9994, 0.3362, 0.5816], ["Si", 0.1653, 0.6667, 0.5403], ["Si", 0.3325, 0.9999, 0.5406], ["Si", 0.1661, 0.1662, 0.5404], ["Si", 0.3333, 0.4996, 0.5397], ["Si", 0.5002, 0.8334, 0.5399], ["Si", 0.4994, 0.3332, 0.5404], ["Si", 0.6663, 0.6666, 0.5401], ["Si", 0.8339, 0.0001, 0.54], ["Si", 0.6652, 0.1658, 0.54], ["Si", 0.8329, 0.5004, 0.5402], ["Si", 0.9999, 0.834, 0.5407], ["Si", 0.0002, 0.3344, 0.5402], ["C", 0.1667, 0.5, 0.5264], ["C", 0.3333, 0.8333, 0.5264], ["C", 0.1667, 1.0, 0.5264], ["C", 0.3333, 0.3333, 0.5264], ["C", 0.5, 0.6667, 0.5264], ["C", 0.5, 0.1667, 0.5264], ["C", 0.6667, 0.5, 0.5264], ["C", 0.8333, 0.8333, 0.5264], ["C", 0.6667, 1.0, 0.5264], ["C", 0.8333, 0.3333, 0.5264], ["C", 0.0, 0.6667, 0.5264], ["C", 0.0, 0.1667, 0.5264], ["Si", 0.1667, 0.5, 0.4853], ["Si", 0.3333, 0.8333, 0.4853], ["Si", 0.1667, 1.0, 0.4853], ["Si", 0.3333, 0.3333, 0.4853], ["Si", 0.5, 0.6667, 0.4853], ["Si", 0.5, 0.1667, 0.4853], ["Si", 0.6667, 0.5, 0.4853], ["Si", 0.8333, 0.8333, 0.4853], ["Si", 0.6667, 1.0, 0.4853], ["Si", 0.8333, 0.3333, 0.4853], ["Si", 0.0, 0.6667, 0.4853], ["Si", 0.0, 0.1667, 0.4853], ["C", 0.1667, 0.6667, 0.4716], ["C", 0.3333, 0.0, 0.4716], ["C", 0.1667, 0.1667, 0.4716], ["C", 0.3333, 0.5, 0.4716], ["C", 0.5, 0.8333, 0.4716], ["C", 0.5, 0.3333, 0.4716], ["C", 0.6667, 0.6667, 0.4716], ["C", 0.8333, 0.0, 0.4716], ["C", 0.6667, 0.1667, 0.4716], ["C", 0.8333, 0.5, 0.4716], ["C", 0.0, 0.8333, 0.4716], ["C", 0.0, 0.3333, 0.4716], ["Si", 0.1667, 0.6667, 0.4307], ["Si", 0.3333, 0.0, 0.4307], ["Si", 0.1667, 0.1667, 0.4307], ["Si", 0.3333, 0.5, 0.4307], ["Si", 0.5, 0.8333, 0.4307], ["Si", 0.5, 0.3333, 0.4307], ["Si", 0.6667, 0.6667, 0.4307], ["Si", 0.8333, 0.0, 0.4307], ["Si", 0.6667, 0.1667, 0.4307], ["Si", 0.8333, 0.5, 0.4307], ["Si", 0.0, 0.8333, 0.4307], ["Si", 0.0, 0.3333, 0.4307], ["C", 1.0, 0.5, 0.4172], ["C", 0.1667, 0.8333, 0.4172], ["C", 0.0, 0.0, 0.4172], ["C", 0.1667, 0.3333, 0.4172], ["C", 0.3333, 0.6667, 0.4172], ["C", 0.3333, 0.1667, 0.4172], ["C", 0.5, 0.5, 0.4172], ["C", 0.6667, 0.8333, 0.4172], ["C", 0.5, 1.0, 0.4172], ["C", 0.6667, 0.3333, 0.4172], ["C", 0.8333, 0.6667, 0.4172], ["C", 0.8333, 0.1667, 0.4172], ["Si", 1.0, 0.5, 0.3761], ["Si", 0.1667, 0.8333, 0.3761], ["Si", 0.0, 0.0, 0.3761], ["Si", 0.1667, 0.3333, 0.3761], ["Si", 0.3333, 0.6667, 0.3761], ["Si", 0.3333, 0.1667, 0.3761], ["Si", 0.5, 0.5, 0.3761], ["Si", 0.6667, 0.8333, 0.3761], ["Si", 0.5, 1.0, 0.3761], ["Si", 0.6667, 0.3333, 0.3761], ["Si", 0.8333, 0.6667, 0.3761], ["Si", 0.8333, 0.1667, 0.3761], ["C", 0.1667, 0.6667, 0.3624], ["C", 0.3333, 0.0, 0.3624], ["C", 0.1667, 0.1667, 0.3624], ["C", 0.3333, 0.5, 0.3624], ["C", 0.5, 0.8333, 0.3624], ["C", 0.5, 0.3333, 0.3624], ["C", 0.6667, 0.6667, 0.3624], ["C", 0.8333, 0.0, 0.3624], ["C", 0.6667, 0.1667, 0.3624], ["C", 0.8333, 0.5, 0.3624], ["C", 0.0, 0.8333, 0.3624], ["C", 0.0, 0.3333, 0.3624], ["H", 0.1667, 0.6667, 0.3392], ["H", 0.3333, 0.0, 0.3392], ["H", 0.1667, 0.1667, 0.3392], ["H", 0.3333, 0.5, 0.3392], ["H", 0.5, 0.8333, 0.3392], ["H", 0.5, 0.3333, 0.3392], ["H", 0.6667, 0.6667, 0.3392], ["H", 0.8333, 0.0, 0.3392], ["H", 0.6667, 0.1667, 0.3392], ["H", 0.8333, 0.5, 0.3392], ["H", 0.0, 0.8333, 0.3392], ["H", 0.0, 0.3333, 0.3392], ["Si", 0.9991, 0.5008, 0.0009], ["Si", 0.1704, 0.8341, 0.0025], ["Si", 0.0003, 0.9993, 0.0022], ["Si", 0.1702, 0.3362, 0.9995], ["Si", 0.33, 0.6644, 0.9979], ["Si", 0.3287, 0.1637, 0.0011], ["Si", 0.5043, 0.5082, 0.0003], ["Si", 0.674, 0.8402, 0.9976], ["Si", 0.5004, 0.0093, 0.997], ["Si", 0.6691, 0.337, 0.9999], ["Si", 0.8366, 0.6685, 1.0], ["Si", 0.8357, 0.1708, 0.0013], ["C", 0.1673, 0.6656, 0.014], ["C", 0.3357, 0.0019, 0.0146], ["C", 0.1659, 0.1685, 0.0142], ["C", 0.3353, 0.5031, 0.0135], ["C", 0.501, 0.8369, 0.0095], ["C", 0.4998, 0.3352, 0.0123], ["C", 0.6711, 0.6731, 0.0133], ["C", 0.8344, 0.0032, 0.0139], ["C", 0.6678, 0.1695, 0.0133], ["C", 0.8336, 0.5012, 0.014], ["C", 0.0024, 0.8338, 0.0146], ["C", 0.003, 0.3361, 0.0136], ["Si", 0.167, 0.6661, 0.0548], ["Si", 0.3343, 0.0004, 0.055], ["Si", 0.1666, 0.1673, 0.055], ["Si", 0.3337, 0.5009, 0.0544], ["Si", 0.5002, 0.834, 0.053], ["Si", 0.5001, 0.3338, 0.0542], ["Si", 0.6673, 0.6683, 0.0543], ["Si", 0.8328, 0.0001, 0.0548], ["Si", 0.6664, 0.1668, 0.0544], ["Si", 0.8332, 0.5, 0.0548], ["Si", 0.0001, 0.8331, 0.0552], ["Si", 0.0007, 0.3339, 0.0547], ["C", 0.1667, 0.5, 0.0682], ["C", 0.3333, 0.8333, 0.0682], ["C", 0.1667, 1.0, 0.0682], ["C", 0.3333, 0.3333, 0.0682], ["C", 0.5, 0.6667, 0.0682], ["C", 0.5, 0.1667, 0.0682], ["C", 0.6667, 0.5, 0.0682], ["C", 0.8333, 0.8333, 0.0682], ["C", 0.6667, 1.0, 0.0682], ["C", 0.8333, 0.3333, 0.0682], ["C", 0.0, 0.6667, 0.0682], ["C", 0.0, 0.1667, 0.0682], ["Si", 0.1667, 0.5, 0.1093], ["Si", 0.3333, 0.8333, 0.1093], ["Si", 0.1667, 1.0, 0.1093], ["Si", 0.3333, 0.3333, 0.1093], ["Si", 0.5, 0.6667, 0.1093], ["Si", 0.5, 0.1667, 0.1093], ["Si", 0.6667, 0.5, 0.1093], ["Si", 0.8333, 0.8333, 0.1093], ["Si", 0.6667, 1.0, 0.1093], ["Si", 0.8333, 0.3333, 0.1093], ["Si", 0.0, 0.6667, 0.1093], ["Si", 0.0, 0.1667, 0.1093], ["C", 0.1667, 0.6667, 0.1229], ["C", 0.3333, 0.0, 0.1229], ["C", 0.1667, 0.1667, 0.1229], ["C", 0.3333, 0.5, 0.1229], ["C", 0.5, 0.8333, 0.1229], ["C", 0.5, 0.3333, 0.1229], ["C", 0.6667, 0.6667, 0.1229], ["C", 0.8333, 0.0, 0.1229], ["C", 0.6667, 0.1667, 0.1229], ["C", 0.8333, 0.5, 0.1229], ["C", 0.0, 0.8333, 0.1229], ["C", 0.0, 0.3333, 0.1229], ["Si", 0.1667, 0.6667, 0.1639], ["Si", 0.3333, 0.0, 0.1639], ["Si", 0.1667, 0.1667, 0.1639], ["Si", 0.3333, 0.5, 0.1639], ["Si", 0.5, 0.8333, 0.1639], ["Si", 0.5, 0.3333, 0.1639], ["Si", 0.6667, 0.6667, 0.1639], ["Si", 0.8333, 0.0, 0.1639], ["Si", 0.6667, 0.1667, 0.1639], ["Si", 0.8333, 0.5, 0.1639], ["Si", 0.0, 0.8333, 0.1639], ["Si", 0.0, 0.3333, 0.1639], ["C", 1.0, 0.5, 0.1774], ["C", 0.1667, 0.8333, 0.1774], ["C", 0.0, 0.0, 0.1774], ["C", 0.1667, 0.3333, 0.1774], ["C", 0.3333, 0.6667, 0.1774], ["C", 0.3333, 0.1667, 0.1774], ["C", 0.5, 0.5, 0.1774], ["C", 0.6667, 0.8333, 0.1774], ["C", 0.5, 1.0, 0.1774], ["C", 0.6667, 0.3333, 0.1774], ["C", 0.8333, 0.6667, 0.1774], ["C", 0.8333, 0.1667, 0.1774], ["Si", 1.0, 0.5, 0.2185], ["Si", 0.1667, 0.8333, 0.2185], ["Si", 0.0, 0.0, 0.2185], ["Si", 0.1667, 0.3333, 0.2185], ["Si", 0.3333, 0.6667, 0.2185], ["Si", 0.3333, 0.1667, 0.2185], ["Si", 0.5, 0.5, 0.2185], ["Si", 0.6667, 0.8333, 0.2185], ["Si", 0.5, 1.0, 0.2185], ["Si", 0.6667, 0.3333, 0.2185], ["Si", 0.8333, 0.6667, 0.2185], ["Si", 0.8333, 0.1667, 0.2185], ["C", 0.1667, 0.6667, 0.2322], ["C", 0.3333, 0.0, 0.2322], ["C", 0.1667, 0.1667, 0.2322], ["C", 0.3333, 0.5, 0.2322], ["C", 0.5, 0.8333, 0.2322], ["C", 0.5, 0.3333, 0.2322], ["C", 0.6667, 0.6667, 0.2322], ["C", 0.8333, 0.0, 0.2322], ["C", 0.6667, 0.1667, 0.2322], ["C", 0.8333, 0.5, 0.2322], ["C", 0.0, 0.8333, 0.2322], ["C", 0.0, 0.3333, 0.2322], ["H", 0.1667, 0.6667, 0.2554], ["H", 0.3333, 0.0, 0.2554], ["H", 0.1667, 0.1667, 0.2554], ["H", 0.3333, 0.5, 0.2554], ["H", 0.5, 0.8333, 0.2554], ["H", 0.5, 0.3333, 0.2554], ["H", 0.6667, 0.6667, 0.2554], ["H", 0.8333, 0.0, 0.2554], ["H", 0.6667, 0.1667, 0.2554], ["H", 0.8333, 0.5, 0.2554], ["H", 0.0, 0.8333, 0.2554], ["H", 0.0, 0.3333, 0.2554], ["O", 0.302, 0.6415, 0.9623], ["Hf", 0.1455, 0.9707, 0.9382], ["O", 0.9735, 0.2655, 0.6773], ["O", 0.0765, 0.0957, 0.9187], ["O", 0.6991, 0.085, 0.6781], ["O", 0.8242, 0.0766, 0.8463], ["O", 0.231, 0.1805, 0.684], ["O", 0.7075, 0.86, 0.9617], ["O", 0.2683, 0.4676, 0.6875], ["O", 0.8635, 0.9676, 0.7382], ["O", 0.1679, 0.667, 0.6776], ["O", 0.063, 0.7838, 0.9179], ["Hf", 0.1876, 0.4495, 0.7643], ["Hf", 0.8825, 0.0478, 0.935], ["O", 0.4148, 0.341, 0.9218], ["O", 0.7071, 0.3884, 0.8584], ["O", 0.319, 0.6505, 0.8507], ["O", 0.6742, 0.3379, 0.9638], ["Hf", 0.3698, 0.7997, 0.6587], ["Hf", 0.5386, 0.7044, 0.8123], ["O", 0.5462, 0.839, 0.7347], ["Hf", 0.869, 0.8107, 0.7163], ["O", 0.0479, 0.5977, 0.8511], ["Hf", 0.449, 0.6282, 0.7176], ["O", 0.4989, 0.044, 0.9624], ["O", 0.6355, 0.2847, 0.6866], ["Hf", 0.004, 0.1785, 0.8187], ["Hf", 0.2124, 0.0117, 0.6638], ["Hf", 0.3227, 0.3598, 0.66], ["O", 0.7888, 0.6272, 0.6852], ["O", 0.3262, 0.1717, 0.6317], ["O", 0.6446, 0.1278, 0.7566], ["Hf", 0.7047, 0.9554, 0.7633], ["O", 0.235, 0.0224, 0.7631], ["O", 0.3244, 0.658, 0.628], ["O", 0.8595, 0.1864, 0.9097], ["O", 0.9839, 0.9794, 0.8109], ["O", 0.9905, 0.497, 0.9647], ["O", 0.1637, 0.2633, 0.7832], ["Hf", 0.3278, 0.2393, 0.7585], ["O", 0.8391, 0.6665, 0.965], ["O", 0.9951, 0.3676, 0.7392], ["O", 0.8592, 0.1681, 0.7888], ["O", 0.9068, 0.4739, 0.6862], ["Hf", 0.7903, 0.296, 0.6596], ["O", 0.1831, 0.3407, 0.6298], ["O", 0.6723, 0.3258, 0.6297], ["O", 0.043, 0.4888, 0.7893], ["O", 0.0838, 0.365, 0.8418], ["O", 0.2161, 0.3837, 0.8984], ["Hf", 0.8352, 0.3267, 0.935], ["Hf", 0.8329, 0.3318, 0.7704], ["O", 0.8431, 0.1783, 0.9651], ["Hf", 0.8565, 0.5756, 0.8424], ["O", 0.3285, 0.5966, 0.7949], ["O", 0.7618, 0.4549, 0.7466], ["Hf", 0.246, 0.2117, 0.887], ["Hf", 0.0878, 0.4651, 0.6993], ["O", 0.6636, 0.6356, 0.7338], ["O", 0.2674, 0.6626, 0.9054], ["O", 0.3542, 0.9669, 0.6827], ["Sm", 0.5465, 0.0823, 0.7102], ["Hf", 0.1331, 0.6624, 0.9361], ["O", 0.972, 0.4994, 0.6315], ["Hf", 0.1327, 0.491, 0.8766], ["Hf", 0.1848, 0.6396, 0.8163], ["O", 0.1827, 0.3427, 0.9642], ["Hf", 0.0637, 0.8837, 0.7869], ["Hf", 0.8628, 0.9193, 0.8625], ["O", 0.5141, 0.5004, 0.6865], ["Hf", 0.4847, 0.1987, 0.936], ["Sm", 0.7058, 0.6857, 0.9334], ["O", 0.9398, 0.7615, 0.7538], ["O", 0.3674, 0.4444, 0.7463], ["O", 0.9917, 0.4825, 0.9094], ["O", 0.5339, 0.1307, 0.832], ["O", 0.8255, 0.6706, 0.6314], ["O", 0.0412, 0.8524, 0.6865], ["O", 0.512, 0.5307, 0.9648], ["O", 0.9146, 0.6907, 0.8055], ["O", 0.5393, 0.9589, 0.8893], ["Hf", 0.9796, 0.6588, 0.6619], ["O", 0.177, 0.8307, 0.9669], ["O", 0.8259, 0.1659, 0.6281], ["Sm", 0.4454, 0.0245, 0.7918], ["O", 0.07, 0.0893, 0.8616], ["O", 0.0012, 0.0163, 0.6331], ["O", 0.219, 0.8339, 0.8044], ["O", 0.756, 0.4186, 0.8015], ["O", 0.4983, 0.7367, 0.6781], ["O", 0.5961, 0.5378, 0.812], ["Sm", 0.6853, 0.1539, 0.8682], ["Hf", 0.4717, 0.761, 0.8829], ["O", 0.5011, 0.5095, 0.6307], ["O", 0.1549, 0.8306, 0.6327], ["O", 0.4761, 0.9663, 0.6302], ["O", 0.4505, 0.2461, 0.7899], ["O", 0.5466, 0.8895, 0.7977], ["O", 0.8538, 0.7282, 0.8643], ["O", 0.7991, 0.8892, 0.9051], ["O", 0.3114, 0.073, 0.9092], ["O", 0.7897, 0.8702, 0.6817], ["O", 0.5054, 0.6438, 0.9127], ["Hf", 0.8647, 0.0604, 0.6609], ["O", 0.2519, 0.5986, 0.7315], ["Hf", 0.6569, 0.6803, 0.6584], ["Hf", 0.5416, 0.3267, 0.829], ["Hf", 0.3413, 0.4748, 0.9357], ["O", 0.3101, 0.1409, 0.9658], ["O", 0.6578, 0.2607, 0.9108], ["O", 0.7012, 0.7751, 0.7839], ["O", 0.9979, 0.9906, 0.9666], ["Hf", 0.6385, 0.4391, 0.711], ["O", 0.6219, 0.78, 0.8519], ["Hf", 0.7465, 0.5984, 0.7763], ["O", 0.6819, 0.8418, 0.6299], ["O", 0.4701, 0.2562, 0.7287], ["O", 0.3827, 0.2939, 0.8547]]}, "structure_after_r2scan": {"lattice_angstrom": [[9.228, 5.328, 0.0], [-9.228, 5.328, 0.0], [0.0, 0.0, 46.089]], "sites_fractional": [["Si", 0.9949, 0.4994, 0.5954], ["Si", 0.164, 0.8322, 0.5953], ["Si", 0.0004, 0.0032, 0.5963], ["Si", 0.168, 0.3342, 0.5945], ["Si", 0.3311, 0.6636, 0.5929], ["Si", 0.3323, 0.1673, 0.5952], ["Si", 0.499, 0.501, 0.594], ["Si", 0.6674, 0.8348, 0.5941], ["Si", 0.4958, 0.9934, 0.5951], ["Si", 0.6659, 0.331, 0.5944], ["Si", 0.8308, 0.6664, 0.5946], ["Si", 0.8312, 0.1657, 0.5924], ["C", 0.1631, 0.6659, 0.5814], ["C", 0.3309, 0.9992, 0.5819], ["C", 0.1658, 0.1662, 0.5813], ["C", 0.3329, 0.4987, 0.5801], ["C", 0.4996, 0.8311, 0.5803], ["C", 0.4991, 0.3332, 0.5817], ["C", 0.6658, 0.6669, 0.581], ["C", 0.8344, 0.0004, 0.5808], ["C", 0.6624, 0.1629, 0.5807], ["C", 0.8308, 0.5003, 0.5808], ["C", 0.9986, 0.8345, 0.5822], ["C", 1.0, 0.335, 0.5815], ["Si", 0.1654, 0.6665, 0.5402], ["Si", 0.3327, 0.9998, 0.5405], ["Si", 0.1663, 0.1662, 0.5403], ["Si", 0.3334, 0.4995, 0.5397], ["Si", 0.5003, 0.8331, 0.5398], ["Si", 0.4997, 0.3331, 0.5403], ["Si", 0.6663, 0.6665, 0.54], ["Si", 0.8339, 0.9999, 0.5399], ["Si", 0.6653, 0.1655, 0.54], ["Si", 0.8329, 0.5002, 0.5401], ["Si", 0.9999, 0.8339, 0.5405], ["Si", 0.0004, 0.3342, 0.5402], ["C", 0.1667, 0.5, 0.5264], ["C", 0.3333, 0.8333, 0.5264], ["C", 0.1667, 1.0, 0.5264], ["C", 0.3333, 0.3333, 0.5264], ["C", 0.5, 0.6667, 0.5264], ["C", 0.5, 0.1667, 0.5264], ["C", 0.6667, 0.5, 0.5264], ["C", 0.8333, 0.8333, 0.5264], ["C", 0.6667, 1.0, 0.5264], ["C", 0.8333, 0.3333, 0.5264], ["C", 0.0, 0.6667, 0.5264], ["C", 0.0, 0.1667, 0.5264], ["Si", 0.1667, 0.5, 0.4853], ["Si", 0.3333, 0.8333, 0.4853], ["Si", 0.1667, 1.0, 0.4853], ["Si", 0.3333, 0.3333, 0.4853], ["Si", 0.5, 0.6667, 0.4853], ["Si", 0.5, 0.1667, 0.4853], ["Si", 0.6667, 0.5, 0.4853], ["Si", 0.8333, 0.8333, 0.4853], ["Si", 0.6667, 1.0, 0.4853], ["Si", 0.8333, 0.3333, 0.4853], ["Si", 0.0, 0.6667, 0.4853], ["Si", 0.0, 0.1667, 0.4853], ["C", 0.1667, 0.6667, 0.4716], ["C", 0.3333, 0.0, 0.4716], ["C", 0.1667, 0.1667, 0.4716], ["C", 0.3333, 0.5, 0.4716], ["C", 0.5, 0.8333, 0.4716], ["C", 0.5, 0.3333, 0.4716], ["C", 0.6667, 0.6667, 0.4716], ["C", 0.8333, 0.0, 0.4716], ["C", 0.6667, 0.1667, 0.4716], ["C", 0.8333, 0.5, 0.4716], ["C", 0.0, 0.8333, 0.4716], ["C", 0.0, 0.3333, 0.4716], ["Si", 0.1667, 0.6667, 0.4307], ["Si", 0.3333, 0.0, 0.4307], ["Si", 0.1667, 0.1667, 0.4307], ["Si", 0.3333, 0.5, 0.4307], ["Si", 0.5, 0.8333, 0.4307], ["Si", 0.5, 0.3333, 0.4307], ["Si", 0.6667, 0.6667, 0.4307], ["Si", 0.8333, 0.0, 0.4307], ["Si", 0.6667, 0.1667, 0.4307], ["Si", 0.8333, 0.5, 0.4307], ["Si", 0.0, 0.8333, 0.4307], ["Si", 0.0, 0.3333, 0.4307], ["C", 1.0, 0.5, 0.4172], ["C", 0.1667, 0.8333, 0.4172], ["C", 0.0, 0.0, 0.4172], ["C", 0.1667, 0.3333, 0.4172], ["C", 0.3333, 0.6667, 0.4172], ["C", 0.3333, 0.1667, 0.4172], ["C", 0.5, 0.5, 0.4172], ["C", 0.6667, 0.8333, 0.4172], ["C", 0.5, 1.0, 0.4172], ["C", 0.6667, 0.3333, 0.4172], ["C", 0.8333, 0.6667, 0.4172], ["C", 0.8333, 0.1667, 0.4172], ["Si", 1.0, 0.5, 0.3761], ["Si", 0.1667, 0.8333, 0.3761], ["Si", 0.0, 0.0, 0.3761], ["Si", 0.1667, 0.3333, 0.3761], ["Si", 0.3333, 0.6667, 0.3761], ["Si", 0.3333, 0.1667, 0.3761], ["Si", 0.5, 0.5, 0.3761], ["Si", 0.6667, 0.8333, 0.3761], ["Si", 0.5, 1.0, 0.3761], ["Si", 0.6667, 0.3333, 0.3761], ["Si", 0.8333, 0.6667, 0.3761], ["Si", 0.8333, 0.1667, 0.3761], ["C", 0.1667, 0.6667, 0.3624], ["C", 0.3333, 0.0, 0.3624], ["C", 0.1667, 0.1667, 0.3624], ["C", 0.3333, 0.5, 0.3624], ["C", 0.5, 0.8333, 0.3624], ["C", 0.5, 0.3333, 0.3624], ["C", 0.6667, 0.6667, 0.3624], ["C", 0.8333, 0.0, 0.3624], ["C", 0.6667, 0.1667, 0.3624], ["C", 0.8333, 0.5, 0.3624], ["C", 0.0, 0.8333, 0.3624], ["C", 0.0, 0.3333, 0.3624], ["H", 0.1667, 0.6667, 0.3392], ["H", 0.3333, 0.0, 0.3392], ["H", 0.1667, 0.1667, 0.3392], ["H", 0.3333, 0.5, 0.3392], ["H", 0.5, 0.8333, 0.3392], ["H", 0.5, 0.3333, 0.3392], ["H", 0.6667, 0.6667, 0.3392], ["H", 0.8333, 0.0, 0.3392], ["H", 0.6667, 0.1667, 0.3392], ["H", 0.8333, 0.5, 0.3392], ["H", 0.0, 0.8333, 0.3392], ["H", 0.0, 0.3333, 0.3392], ["Si", 0.998, 0.4981, 0.001], ["Si", 0.1699, 0.832, 0.0024], ["Si", 0.0007, 0.9979, 0.0023], ["Si", 0.1694, 0.3334, 0.9996], ["Si", 0.3293, 0.6621, 0.9978], ["Si", 0.3285, 0.1616, 0.001], ["Si", 0.5035, 0.5049, 0.0003], ["Si", 0.6734, 0.8365, 0.9973], ["Si", 0.4999, 0.0064, 0.997], ["Si", 0.6685, 0.3348, 1.0], ["Si", 0.8365, 0.6664, 0.0003], ["Si", 0.8349, 0.1678, 0.0016], ["C", 0.1665, 0.6637, 0.0139], ["C", 0.3352, 0.9998, 0.0144], ["C", 0.1661, 0.1667, 0.0142], ["C", 0.3349, 0.501, 0.0134], ["C", 0.5007, 0.8345, 0.0093], ["C", 0.4992, 0.333, 0.0124], ["C", 0.6702, 0.6701, 0.0133], ["C", 0.8341, 0.0006, 0.0138], ["C", 0.6673, 0.1673, 0.0133], ["C", 0.8331, 0.499, 0.0141], ["C", 0.0024, 0.8325, 0.0146], ["C", 0.0024, 0.3339, 0.0137], ["Si", 0.1668, 0.6657, 0.0548], ["Si", 0.3341, 1.0, 0.0549], ["Si", 0.1667, 0.1669, 0.0549], ["Si", 0.3335, 0.5005, 0.0543], ["Si", 0.5001, 0.8335, 0.0529], ["Si", 0.4998, 0.3332, 0.0542], ["Si", 0.6672, 0.6678, 0.0543], ["Si", 0.8328, 0.9996, 0.0548], ["Si", 0.6662, 0.1664, 0.0544], ["Si", 0.833, 0.4996, 0.0548], ["Si", 0.0002, 0.8329, 0.0551], ["Si", 0.0007, 0.3335, 0.0547], ["C", 0.1667, 0.5, 0.0682], ["C", 0.3333, 0.8333, 0.0682], ["C", 0.1667, 1.0, 0.0682], ["C", 0.3333, 0.3333, 0.0682], ["C", 0.5, 0.6667, 0.0682], ["C", 0.5, 0.1667, 0.0682], ["C", 0.6667, 0.5, 0.0682], ["C", 0.8333, 0.8333, 0.0682], ["C", 0.6667, 1.0, 0.0682], ["C", 0.8333, 0.3333, 0.0682], ["C", 0.0, 0.6667, 0.0682], ["C", 0.0, 0.1667, 0.0682], ["Si", 0.1667, 0.5, 0.1093], ["Si", 0.3333, 0.8333, 0.1093], ["Si", 0.1667, 1.0, 0.1093], ["Si", 0.3333, 0.3333, 0.1093], ["Si", 0.5, 0.6667, 0.1093], ["Si", 0.5, 0.1667, 0.1093], ["Si", 0.6667, 0.5, 0.1093], ["Si", 0.8333, 0.8333, 0.1093], ["Si", 0.6667, 1.0, 0.1093], ["Si", 0.8333, 0.3333, 0.1093], ["Si", 0.0, 0.6667, 0.1093], ["Si", 0.0, 0.1667, 0.1093], ["C", 0.1667, 0.6667, 0.1229], ["C", 0.3333, 0.0, 0.1229], ["C", 0.1667, 0.1667, 0.1229], ["C", 0.3333, 0.5, 0.1229], ["C", 0.5, 0.8333, 0.1229], ["C", 0.5, 0.3333, 0.1229], ["C", 0.6667, 0.6667, 0.1229], ["C", 0.8333, 0.0, 0.1229], ["C", 0.6667, 0.1667, 0.1229], ["C", 0.8333, 0.5, 0.1229], ["C", 0.0, 0.8333, 0.1229], ["C", 0.0, 0.3333, 0.1229], ["Si", 0.1667, 0.6667, 0.1639], ["Si", 0.3333, 0.0, 0.1639], ["Si", 0.1667, 0.1667, 0.1639], ["Si", 0.3333, 0.5, 0.1639], ["Si", 0.5, 0.8333, 0.1639], ["Si", 0.5, 0.3333, 0.1639], ["Si", 0.6667, 0.6667, 0.1639], ["Si", 0.8333, 0.0, 0.1639], ["Si", 0.6667, 0.1667, 0.1639], ["Si", 0.8333, 0.5, 0.1639], ["Si", 0.0, 0.8333, 0.1639], ["Si", 0.0, 0.3333, 0.1639], ["C", 1.0, 0.5, 0.1774], ["C", 0.1667, 0.8333, 0.1774], ["C", 0.0, 0.0, 0.1774], ["C", 0.1667, 0.3333, 0.1774], ["C", 0.3333, 0.6667, 0.1774], ["C", 0.3333, 0.1667, 0.1774], ["C", 0.5, 0.5, 0.1774], ["C", 0.6667, 0.8333, 0.1774], ["C", 0.5, 1.0, 0.1774], ["C", 0.6667, 0.3333, 0.1774], ["C", 0.8333, 0.6667, 0.1774], ["C", 0.8333, 0.1667, 0.1774], ["Si", 1.0, 0.5, 0.2185], ["Si", 0.1667, 0.8333, 0.2185], ["Si", 0.0, 0.0, 0.2185], ["Si", 0.1667, 0.3333, 0.2185], ["Si", 0.3333, 0.6667, 0.2185], ["Si", 0.3333, 0.1667, 0.2185], ["Si", 0.5, 0.5, 0.2185], ["Si", 0.6667, 0.8333, 0.2185], ["Si", 0.5, 1.0, 0.2185], ["Si", 0.6667, 0.3333, 0.2185], ["Si", 0.8333, 0.6667, 0.2185], ["Si", 0.8333, 0.1667, 0.2185], ["C", 0.1667, 0.6667, 0.2322], ["C", 0.3333, 0.0, 0.2322], ["C", 0.1667, 0.1667, 0.2322], ["C", 0.3333, 0.5, 0.2322], ["C", 0.5, 0.8333, 0.2322], ["C", 0.5, 0.3333, 0.2322], ["C", 0.6667, 0.6667, 0.2322], ["C", 0.8333, 0.0, 0.2322], ["C", 0.6667, 0.1667, 0.2322], ["C", 0.8333, 0.5, 0.2322], ["C", 0.0, 0.8333, 0.2322], ["C", 0.0, 0.3333, 0.2322], ["H", 0.1667, 0.6667, 0.2554], ["H", 0.3333, 0.0, 0.2554], ["H", 0.1667, 0.1667, 0.2554], ["H", 0.3333, 0.5, 0.2554], ["H", 0.5, 0.8333, 0.2554], ["H", 0.5, 0.3333, 0.2554], ["H", 0.6667, 0.6667, 0.2554], ["H", 0.8333, 0.0, 0.2554], ["H", 0.6667, 0.1667, 0.2554], ["H", 0.8333, 0.5, 0.2554], ["H", 0.0, 0.8333, 0.2554], ["H", 0.0, 0.3333, 0.2554], ["O", 0.2994, 0.6364, 0.9622], ["Hf", 0.1446, 0.9663, 0.9382], ["O", 0.9785, 0.2651, 0.677], ["O", 0.0674, 0.0801, 0.917], ["O", 0.704, 0.0835, 0.6772], ["O", 0.8285, 0.0664, 0.8446], ["O", 0.2313, 0.1786, 0.6834], ["O", 0.7076, 0.8527, 0.9616], ["O", 0.2722, 0.4669, 0.6869], ["O", 0.8739, 0.9672, 0.7376], ["O", 0.1706, 0.6651, 0.6771], ["O", 0.0594, 0.7785, 0.9179], ["Hf", 0.1975, 0.4522, 0.7638], ["Hf", 0.8771, 0.0376, 0.9362], ["O", 0.4174, 0.3389, 0.9213], ["O", 0.7047, 0.3916, 0.8586], ["O", 0.3192, 0.6426, 0.8516], ["O", 0.6727, 0.335, 0.9638], ["Hf", 0.3723, 0.7986, 0.6581], ["Hf", 0.5483, 0.7045, 0.8125], ["O", 0.5576, 0.8393, 0.7354], ["Hf", 0.8741, 0.8077, 0.7156], ["O", 0.045, 0.5865, 0.8505], ["Hf", 0.4559, 0.6291, 0.7172], ["O", 0.4983, 0.0397, 0.9623], ["O", 0.641, 0.2848, 0.6861], ["Hf", 0.0162, 0.1728, 0.8185], ["Hf", 0.2133, 0.0108, 0.6629], ["Hf", 0.3257, 0.3591, 0.6594], ["O", 0.7933, 0.6242, 0.6848], ["O", 0.3276, 0.1706, 0.6312], ["O", 0.6577, 0.1279, 0.757], ["Hf", 0.7197, 0.9558, 0.7639], ["O", 0.2471, 0.0201, 0.7616], ["O", 0.3257, 0.6566, 0.6278], ["O", 0.8609, 0.1802, 0.9103], ["O", 0.0092, 0.9861, 0.8067], ["O", 0.9887, 0.4917, 0.9648], ["O", 0.1734, 0.2668, 0.7826], ["Hf", 0.3298, 0.2372, 0.758], ["O", 0.843, 0.6649, 0.9654], ["O", 0.0041, 0.3676, 0.7392], ["O", 0.8705, 0.1648, 0.7885], ["O", 0.9112, 0.4718, 0.6857], ["Hf", 0.794, 0.2949, 0.6588], ["O", 0.1847, 0.3386, 0.6296], ["O", 0.6752, 0.3248, 0.6294], ["O", 0.051, 0.4858, 0.7893], ["O", 0.0891, 0.3594, 0.8422], ["O", 0.212, 0.3751, 0.8991], ["Hf", 0.8355, 0.3202, 0.9355], ["Hf", 0.8423, 0.3297, 0.7705], ["O", 0.8405, 0.1718, 0.9654], ["Hf", 0.8578, 0.5735, 0.8415], ["O", 0.3379, 0.5967, 0.7952], ["O", 0.7682, 0.4502, 0.7464], ["Hf", 0.2442, 0.2058, 0.8873], ["Hf", 0.092, 0.464, 0.6989], ["O", 0.6704, 0.6328, 0.7336], ["O", 0.2638, 0.6591, 0.9053], ["O", 0.3529, 0.9637, 0.6815], ["Sm", 0.5477, 0.076, 0.7104], ["Hf", 0.1301, 0.657, 0.9363], ["O", 0.9742, 0.4985, 0.6311], ["Hf", 0.1321, 0.4853, 0.8771], ["Hf", 0.1897, 0.6331, 0.8168], ["O", 0.1798, 0.3363, 0.9642], ["Hf", 0.0756, 0.8757, 0.7849], ["Hf", 0.8629, 0.9167, 0.8646], ["O", 0.5194, 0.5003, 0.6862], ["Hf", 0.4851, 0.1937, 0.936], ["Sm", 0.7063, 0.6657, 0.9309], ["O", 0.9462, 0.7552, 0.7525], ["O", 0.373, 0.4434, 0.7453], ["O", 0.9892, 0.4764, 0.9095], ["O", 0.5319, 0.1322, 0.8321], ["O", 0.8268, 0.669, 0.6309], ["O", 0.0437, 0.851, 0.6859], ["O", 0.51, 0.5237, 0.9648], ["O", 0.9222, 0.6883, 0.8047], ["O", 0.5362, 0.9554, 0.8886], ["Hf", 0.9828, 0.6566, 0.6614], ["O", 0.1768, 0.8272, 0.9667], ["O", 0.8299, 0.1639, 0.628], ["Sm", 0.4535, 0.0242, 0.7904], ["O", 0.0725, 0.0839, 0.8601], ["O", 0.0026, 0.0138, 0.6326], ["O", 0.226, 0.8246, 0.8033], ["O", 0.764, 0.4145, 0.8018], ["O", 0.5002, 0.7372, 0.6782], ["O", 0.609, 0.5395, 0.8126], ["Sm", 0.6926, 0.155, 0.8675], ["Hf", 0.4704, 0.7569, 0.8833], ["O", 0.5025, 0.5086, 0.6304], ["O", 0.1556, 0.8289, 0.6321], ["O", 0.4784, 0.9656, 0.6299], ["O", 0.4562, 0.2539, 0.7892], ["O", 0.5617, 0.8899, 0.7985], ["O", 0.8553, 0.7274, 0.8635], ["O", 0.7903, 0.8824, 0.9055], ["O", 0.3101, 0.069, 0.9092], ["O", 0.7925, 0.8672, 0.6813], ["O", 0.4991, 0.6386, 0.9131], ["Hf", 0.8698, 0.0594, 0.6607], ["O", 0.2605, 0.6013, 0.7311], ["Hf", 0.6619, 0.6781, 0.6577], ["Hf", 0.5394, 0.3261, 0.8293], ["Hf", 0.3391, 0.469, 0.9362], ["O", 0.3108, 0.1395, 0.9655], ["O", 0.6601, 0.2591, 0.9111], ["O", 0.7108, 0.7725, 0.7838], ["O", 0.0005, 0.9912, 0.9665], ["Hf", 0.6433, 0.4366, 0.7108], ["O", 0.6228, 0.7753, 0.8527], ["Hf", 0.7543, 0.5955, 0.7757], ["O", 0.6827, 0.8386, 0.6297], ["O", 0.4754, 0.2557, 0.7285], ["O", 0.3784, 0.2914, 0.8545]]}, "definitions": "The barrier for holes is the channel's valence edge less the insulator's, and that for electrons is the insulator's conduction edge less the channel's. By our own rule, the glass's valence edge passes over one filled level for every 20 anions, which in oxides usually puts it 0.2 to 0.7 eV under the highest, and with nitrogen can put it further. Its conduction edge passes over up to as many empty levels that are spread over fewer than ten atoms.", "run_times": ["r²SCAN and HSE06 on the channel's crystal in our DFT code (8 atoms): 8 s on 16 vCPUs (Intel Xeon).", "melt, quench and vibrations of the glass with PET-MAD, 6 runs (106 atoms): 2,158 to 2,263 s each on 4 vCPUs (AMD EPYC).", "r²SCAN relaxation of the glass in our DFT code, 6 runs (106 atoms): 263 to 581 s each on 16 vCPUs (Intel Xeon).", "levels of the glass in our DFT code, once with HSE06 and twice with dielectric-dependent PBE0, 6 runs (106 atoms): 691 to 991 s each on 16 vCPUs (Intel Xeon).", "melt and quench of the insulator on the channel with PET-MAD, 10 runs (286 atoms): 1,383 to 1,623 s each on 16 vCPUs (AMD EPYC).", "r²SCAN relaxation of the stack in our DFT code, 10 runs (382 atoms): 334 to 851 s each on 16 vCPUs (Intel Xeon)."]}